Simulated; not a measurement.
{"step": "Ta(N(CH3)2)2* → Ta(CH3NCH2)(N(CH3)2)* + H*", "face": "ε-TaN(10-11)", "about": "Part of a network of reactions for the thermal atomic layer deposition of TaN on itself. The slab was cut from the crystal at rev-vdW-DF2's lattice (a = 5.210, c = 2.913 Å), and is 9.2 Å thick, with its lowest 58% of atoms held and N outermost. In rev-vdW-DF2 it had the lowest surface energy of 12 endings with the film's own formula, of 4 low-index faces that aren't polar, each in its smallest cell. In rev-vdW-DF2's tests of this slab with Cl, CO and an adatom, a finer k-mesh than the energies' moved an energy of adsorption by up to 0.02 eV (0.7%), a wider cell (where the site was the same) by 0.006 eV (0.3%), and more held layers by 0.03 eV (1.1%), where the percentages are of those energies' mean size. Vibrations are taken on a rigid slab, so by the reduced mass the stretch of a bond to one of its N, other than H's, can be a quarter or more too low. The film is taken to be this form of the crystal, though it may grow in another, or be amorphous.", "method": "Plane-wave PAW DFT in our DFT code. rev-vdW-DF2 made the structures and vibrations, from starts that learned potentials proposed, and r²SCAN+rVV10, optB88-vdW and RPBE are single points on those structures. optB88-vdW is close kin to rev-vdW-DF2, so their agreement shows little, and RPBE has no dispersion, so it binds large fragments too weakly. A star marks what is adsorbed. Each fragment is alone in its cell on a clean face, where a film that grows is crowded and rough. Energies are electronic, with no zero-point energy unless they say so. The slab is Ta48N48, with its lowest 56 atoms held, in a cell of 1.12 nm² by 27.5 Å, with a dipole correction. Its k-mesh is 2×2 shifted for structures and 3×3 shifted for energies, which are extrapolated from a Gaussian smearing of 0.2 eV. Each energy had a search for lower electronic states. rev-vdW-DF2's also tested for a magnet, and the other methods have spin only where it found one. Wavenumbers are with the slab held still, so by the reduced mass the stretch of a bond to one of its atoms is too low, by up to about half where that atom is much the lighter. Reactants and products are each at their lowest found, and apart, from runs that aren't among those timed here. Atoms count as bonded within 1.22 times the sum of their covalent radii plus 0.1 Å, and hollows of different stacking aren't told apart.", "search": "The learned potential PET-MAD began 18 scans and 40 guesses with the bonds half made, and refined the lowest, which it also tried at 24 other places. Another learned potential climbed from 32 copies of the lowest tops. DFT tried 4 of the lowest paths, and a lower one may exist. Moves between sites and conformers are taken to be faster than the step. One calculator jumped between all these structures, which is the likely cause of any warning on its trajectory's energy.", "known_errors": ["Against 15 barriers of small molecules on Ru, Rh, Ir and NiAl, derived from measurements (three are those of functionals that match molecular beams, one of them RPBE), the mean absolute error was 0.41 eV (46% of the mean size) in rev-vdW-DF2, 0.50 (55%) in r²SCAN+rVV10, 0.35 (39%) in optB88-vdW and 0.16 (18%) in RPBE. On average rev-vdW-DF2 put the 7 from the gas 0.56 eV (77%) too low, the 5 splittings on the surface 0.29 eV (31%) too low and the 3 recombinations 0.28 eV (22%) too high. In rev-vdW-DF2, 29 differences between them of over 0.2 eV (0.87 on average) were 58% off, and 86% had the right sign. So rev-vdW-DF2 missed our pass mark (0.2 eV and 25%, with differences under 50% off and 85% right in sign). RPBE met it. Trends between faces are barely tested. No measured case had a halogen, a precursor or a large ligand, or was on Mo or a silicide.", "In all 26 whole reactions that were checked against tabulated enthalpies (of metal halides, carbonyls and RuO₄), all four methods put the way from the gaseous precursor to the film too far uphill, by a mean 1.6 to 1.9 eV a molecule (47% to 57% of the mean size). Their spread doesn't show this error, and how it's shared among the steps is unknown.", "A random 162 steps were searched again on PET-MAD alone, about three times as hard and from another seed. In rev-vdW-DF2 its top was over 0.1 eV lower (about 14% of a typical barrier) in 24, and that much higher in 11. Only 10 of the lower ones were converged saddles that lead to the products, and those were at most 0.5 eV lower.", "As a test of the program alone, VASP made r²SCAN+rVV10 single points on the same structures for 1099 steps of smaller fragments without spin. Its barriers differed from our DFT code's by a mean 0.004 eV (0.6% of their mean size), and by at most 0.03."], "outcome": "The top is a saddle that was converged on DFT's forces, with a negative curvature along its mode. DFT relaxations from its two sides gave the structures before and after it. Those could stop at 0.05 eV/Å, so either may be a shelf and no true minimum.", "top_above_the_reactants_eV": {"rev-vdW-DF2": 0.44, "r²SCAN+rVV10": 0.5, "optB88-vdW": 0.43, "RPBE": 0.69, "range": "0.26 eV, 50% of their mean size (0.07 eV without RPBE)"}, "reaction_energy_eV": {"rev-vdW-DF2": -0.95, "r²SCAN+rVV10": -0.99, "optB88-vdW": -0.97, "RPBE": -0.63, "range": "0.36 eV, 41% of their mean size (0.04 eV without RPBE)", "signs": "agree"}, "rates": {"about": "By transition-state theory, at kT/h over the highest in free energy of the top and the two sides, with no tunnelling, diffusion or count of equivalent paths. Where two fragments meet, a constant is per site, and is to be multiplied by both coverages. The adsorbate's atoms vibrate harmonically on a rigid slab, with imaginary modes and those under 50 cm⁻¹ raised to that, which understates the entropy of what is loosely bound.", "°C": [200, 300, 400], "forward": {"rev-vdW-DF2_zero_point_change_to_the_top_eV": -0.12, "rev-vdW-DF2_prefactor_over_the_top_at_300_°C_per_s": "7.8e+11", "log10_rate_constant_per_s": {"rev-vdW-DF2": [8.4, 9.0, 9.5], "r²SCAN+rVV10": [7.8, 8.5, 9.1], "optB88-vdW": [8.5, 9.1, 9.5], "RPBE": [5.8, 6.9, 7.6], "range": [2.7, 2.2, 1.9], "range_without_RPBE": [0.7, 0.6, 0.4]}}, "backward": {"rev-vdW-DF2_zero_point_change_to_the_top_eV": 0.0, "rev-vdW-DF2_prefactor_over_the_top_at_300_°C_per_s": "7.7e+12", "log10_rate_constant_per_s": {"rev-vdW-DF2": [-1.9, 0.7, 2.6], "r²SCAN+rVV10": [-2.9, -0.1, 1.8], "optB88-vdW": [-2.1, 0.6, 2.4], "RPBE": [-1.1, 1.4, 3.1], "range": [1.8, 1.5, 1.3], "range_without_RPBE": [1.0, 0.8, 0.8]}}}, "in_rev-vdW-DF2": {"apart": {"Ta(N(CH3)2)2*": "Ta to 2 N and 4 Ta; N to 1 Ta", "Ta(CH3NCH2)(N(CH3)2)*": "Ta to 1 N and 4 Ta; C to 1 Ta; N to 1 Ta (×2)", "H*": "H to 2 Ta"}, "along_the_path": {"before": {"eV_against_the_top_on_the_structures_mesh": -0.41, "parting_C11–H13_Å": 1.1, "bonded": "Ta to 1 N and 4 Ta; N to 1 Ta (×2)"}, "top": {"eV_against_the_top_on_the_structures_mesh": 0.0, "parting_C11–H13_Å": 1.53, "bonded": "Ta to 1 N and 4 Ta; N to 1 Ta (×2); H to 1 Ta"}, "after": {"eV_against_the_top_on_the_structures_mesh": -0.23, "parting_C11–H13_Å": 2.16, "bonded": "Ta to 1 N and 4 Ta; N to 1 Ta (×2); H to 1 Ta"}}, "at_the_top": {"bonds_to_the_slab_Å": {"Ta1–N(s)": [2.29], "Ta1–Ta(s)": [2.76, 2.86, 2.91, 3.08], "N6–Ta(s)": [2.26], "H13–Ta(s)": [2.12], "N15–Ta(s)": [2.21]}, "own_bonds_Å": {"Ta1–N6": 2.18, "C2–N6": 1.48, "N6–C7": 1.48, "Ta1–C11": 2.39, "Ta1–H13": 1.84, "Ta1–N15": 2.22, "C11–N15": 1.42, "N15–C16": 1.47}, "bader_charge_e": -0.32, "bader_charges_e": {"Ta1": 1.09, "C2": 0.28, "N6": -1.2, "C7": 0.29, "C11": 0.19, "N15": -1.2, "C16": 0.32}, "work_function_eV": {"clean": 4.28, "with_it": 3.31}, "d_band_centre_of_the_bonded_atoms_when_clean_eV": 0.9, "largest_move_of_a_slab_atom_Å": 0.21, "wavenumbers_cm-1": "800i 81 94 95 116 134 142 157 167 192 217 224 249 254 261 269 361 403 438 480 503 716 876 904 916 1013 1053 1065 1087 1094 1112 1125 1168 1196 1200 1382 1389 1409 1413 1421 1428 1431 1439 1442 1448 1744 2877 2878 2883 2926 2930 2941 2945 2951 2999 3022 3022", "structure_Å": "Ta1 0.00 0.00 1.15; C2 0.94 2.38 2.64; H3 1.15 3.47 2.68; H4 0.75 2.02 3.66; H5 1.86 1.91 2.25; N6 -0.20 2.08 1.75; C7 -1.45 2.56 2.39; H8 -1.41 3.66 2.54; H9 -1.59 2.08 3.37; H10 -2.31 2.33 1.75; C11 -1.59 -1.42 2.24; H12 -1.52 -1.27 3.33; H13 -1.81 -0.27 1.27; H14 -2.58 -1.75 1.92; N15 -0.48 -2.10 1.68; C16 0.40 -2.77 2.65; H17 -0.05 -3.73 2.96; H18 1.38 -2.97 2.20; H19 0.54 -2.15 3.56; Ta(s) 1.26 0.20 -1.29; Ta(s) -2.10 0.14 -0.79; Ta(s) -0.01 2.65 -0.43; Ta(s) -0.09 -2.41 -0.47; N(s) 1.59 -1.29 0.14"}}, "run_times": ["a search for a fragment's poses with the learned potential PET-MAD (115 atoms): 1,316 s on 16 vCPUs (Intel Xeon).", "a search for a step's saddles with the learned potential PET-MAD (115 atoms): 1,054 s on 16 vCPUs (AMD EPYC).", "rev-vdW-DF2 search for a saddle and its ends in our DFT code, with the learned potential PET-MAD choosing the steps, 2 runs (115 atoms): 1,097 to 2,251 s each on 16 vCPUs (AMD EPYC).", "rev-vdW-DF2 relaxation of a slab in our DFT code (96 atoms): 72 s on 16 vCPUs (AMD EPYC).", "rev-vdW-DF2 single point on a slab in our DFT code, with a search for lower electronic states, 3 runs (96 to 115 atoms): 88 to 715 s each on 16 vCPUs (AMD EPYC, Intel Xeon).", "r²SCAN+rVV10 single point on a slab in our DFT code, with a search for lower electronic states, 2 runs (96 to 115 atoms): 280 to 303 s each on 16 vCPUs (AMD EPYC).", "optB88-vdW single point on a slab in our DFT code, with a search for lower electronic states, 2 runs (96 to 115 atoms): 127 to 143 s each on 16 vCPUs (AMD EPYC, Intel Xeon).", "RPBE single point on a slab in our DFT code, with a search for lower electronic states, 2 runs (96 to 115 atoms): 93 to 103 s each on 16 vCPUs (AMD EPYC, Intel Xeon).", "searches for saddles and their ends with a learned potential, and not DFT (115 atoms): 19 s on one shared H100.", "rev-vdW-DF2 force constants of an adsorbate by finite differences in our DFT code, 4 runs (115 atoms): 691 to 1,504 s each on 16 vCPUs (AMD EPYC, Intel Xeon)."]}